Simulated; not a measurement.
{"formula": "RbUF5", "space_group": "P2_1/c", "property": "magnetic ordering temperature, exchange couplings and magnons", "method": {"name": "r²SCAN+U (U = 1 eV on uranium) fit to collinear orders' energies, with a classical Monte Carlo", "program": "The DFT code and UppASD 6.0.2", "known_error": "Our tests had too few crystals with such spins to give its error."}, "notes": ["These values belong to the calculated collinear order, which may well not be the real one, and another order would have others.", "The couplings are from the energies of collinear orders, with the relaxed crystal held. 14 runs were made, in cells of up to 112 atoms. The k-meshes have 6 to 12 points.", "The Curie–Weiss temperature is much rougher than an ordering temperature, and can have the wrong sign where couplings compete.", "With the same couplings, quantum spins S would have mean-field and Curie–Weiss temperatures (S + 1)/S times as large as these classical ones.", "With a U the couplings and magnons may still be too strong. Classical spins order too low, which can hide that in the temperature.", "An element's sites are numbered as they come in the structure.", "The remaining notes are on the crystal's structure and ground state.", "The ground state's moments on uranium are the spins alone, without the orbital moments that spin–orbit coupling brings. The real moments on uranium, and their order, may be quite different, or they may vanish.", "In our tests on UO₂, CeO₂ and CeF₃, the gap in r²SCAN+U was about 1 to 3 eV too narrow (against the measured gaps in Chen and Kaltsoyannis, J. Phys. Chem. C 126, 11426, 2022; Lukens et al., Chemical Science, 2023; and Itoh et al., Journal of Luminescence, 2009).", "With spin–orbit coupling a gap in r²SCAN+U is usually too narrow, so it needn't be nearer the real one than the gap without.", "r²SCAN+U can choose the wrong magnetic order, or give one to a crystal that really has none."], "caution": "Some of these results are doubtful; see the notes after them.", "structure": {"cell": {"a": 8.174, "b": 13.83, "c": 8.259, "beta": 100.62}, "sites": [["Rb", "4e", 0.2136, 0.0174, 0.3009], ["Rb", "4e", 0.285, 0.0123, 0.7788], ["U", "4e", 0.0634, 0.7496, 0.5606], ["U", "4e", 0.4948, 0.7498, 0.4253], ["F", "4e", 0.0486, 0.5944, 1.0312], ["F", "4e", 0.0285, 0.1078, 0.8956], ["F", "4e", 0.0264, 0.1933, 0.2072], ["F", "4e", 0.2164, 0.6907, 0.8317], ["F", "4e", 0.2191, 0.2216, 0.5074], ["F", "4e", 0.2827, 0.6496, 0.5015], ["F", "4e", 0.3432, 0.6863, 0.1588], ["F", "4e", 0.4054, 0.2046, 0.8052], ["F", "4e", 0.4173, 0.1038, 0.1023], ["F", "4e", 0.4842, 0.0944, 0.5554]], "relaxed_in": "r²SCAN+U (U = 1 eV on uranium)", "starting_structure": "a measured one from the Crystallography Open Database"}, "values": {"curie_temperature_K": null}, "ground_state": {"method": "r²SCAN+U", "program": "dft", "energy_above_hull_meV_per_atom": 0, "magnetic_order": "ferromagnetic", "kind_of_order_is_decided_in_this_method": false}, "notes_on_the_results": {"notes": ["Because of the f moments of U, none of the figures below is given as a value.", "They are fitted to E = −Σ J e·e over pairs of unit vectors, so a positive J favours parallel spins. There are 8 couplings, out to 7.0 Å, which take in those of longer bonds. Of the couplings, 2 are too small to tell from none, and taken as none. The fit has no separate term for 3 bonds within that reach, the shortest at 6.84 Å, so their couplings are either missing or taken in by others. The fit misses the energies by 0.00 meV per spin, where those energies span 0.67 meV per spin. The spins are U1 2.0 and U2 2.0 μB, by the orders' net moments. Spin–orbit coupling is left out, and the functional describes the f moments of U badly, so what follows may be far from the truth. One of the orders lies 0.16 meV per spin below the calculated order.", "The chief couplings in meV, each with the first atom's number of such neighbours: U1–U2 −0.34 (1 at 3.89 Å), +0.17 (1 at 4.19 Å), +0.13 (1 at 4.58 Å), +0.01 (1 at 6.34 Å); U1–U1 +0.11 (2 at 4.13 Å); U2–U2 +0.10 (2 at 4.13 Å).", "All of one atom's couplings add up to: U1 +0.20, U2 +0.16 meV.", "Cooled in UppASD, the model ends in a spiral or canted state, 0.17 meV per spin below this order. That gain is 65.7% of the cooled state's energy. In that state the U1–U2 pairs at 3.89 Å that are parallel in this order have a mean cosine of −0.87, and the U1–U2 pairs at 4.19 Å that are parallel in this order have a mean cosine of −0.15.", "In a classical Monte Carlo (UppASD) the cooled state orders at 0.41 K, against 2.0 K in mean field. That state isn't the collinear order that was calculated. In one direction its order has next to no stiffness, since its layers or chains are hardly coupled or since couplings cancel, and a lone layer or chain of such spins never quite orders. So the Monte Carlo's figure is only an estimate: the temperature at which the order spreads across the finite sample that was simulated, or across one of its layers. Whether and where the real crystal orders would depend on its anisotropy and on quantum fluctuations, which are left out. The Curie–Weiss temperature is +0.70 K for these classical spins.", "The remaining notes are on the crystal's structure and ground state.", "The magnetic order is undecided, since the lowest states are too close to rank with confidence.", "The ground state's band edges weren't searched for again with spin–orbit coupling, so its gap with that may be too wide."]}, "run_times": {"this_property": ["r²SCAN+U single point, 14 runs (spin-polarised): from 2.5 min (56 atoms, 12 k-points) to 8.5 min (112 atoms, 8 k-points) on 16 vCPUs (AMD EPYC), summing to 59 min.", "UppASD, classical Heisenberg Monte Carlo temperature scan with the model's ground state (8 spins and 24 couplings per cell, supercells of some thousands of spins): 37 s on 16 vCPUs (Intel Xeon).", "Together these used 16 vCPU-hours."]}}